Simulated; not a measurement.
{"property": "XPS core-level shifts at a defect", "host": "wurtzite GaN", "formula": "GaN", "space_group": "P6_3mc", "defect": "In on a site of Ga next to Sc on a site of Ga", "symbol": "In_Ga–Sc_Ga(0)", "charge": 0, "series": ["Core-level shifts of In in wurtzite GaN", "Core-level shifts of Sc in wurtzite GaN", "Core-level shifts of the host's atoms around a guest on a site of Ga next to Sc on a site of Ga in wurtzite GaN"], "method": "Every value is calculated by DFT, and not measured, in the plane-wave PAW program VASP 6.6.1. The cell has 156 sites, on a lattice from r²SCAN in our DFT code, with one mean-value k-point, a cutoff of 410 eV, a finer grid for the density than usual and the PAW files Ga_d_GW, In_d, N and Sc_sv. The start is the lowest state of this charge in an earlier search of many sites, shapes and spins, in r²SCAN and HSE06. Its relaxation is in the meta-GGA r²SCAN, as a closed shell. That state's bonds, charges and core levels are used to choose at most three atoms, within 5.5 Å of the defect. On that structure, r²SCAN, the screened hybrid HSE06 and the GGA PBEsol give each one's binding energy as the difference of two total energies (ΔSCF), without and with a whole core hole. Its electron leaves the cell, the valence electrons relax, and the atoms and the other core electrons are held. The hole has no spin, and there is no spin–orbit coupling. Such an energy holds a constant of the PAW file, so only its shift is given, from a reference in the same supercell. Our own code aligns each cell with the perfect one by its far atoms' core levels, and takes out the potential of a charged defect's images, as Kumagai and Oba's point charges (Phys. Rev. B 89, 195205) in the crystal's calculated static permittivity. Bader charges are from critic2, with the smooth valence density summed in the whole density's basins, so they can differ from all-electron ones. The warm-ups start from neutral atoms' density, which in a charged cell draws a harmless warning from VASP's mixer (BRMIX).", "definitions": "A positive shift is to a higher binding energy. It's that between two peaks of one sample, with one Fermi level, in the limit of few defects. A defect that moves the Fermi level also moves all the peaks together, which isn't counted. A charged defect's own potential is counted, with no screening by free carriers or by a nearby defect of the other sign. The initial-state part is from the Kohn–Sham core level in the ground state, and the screening part is the rest, which is negative where the electrons screen the hole better than at the reference. The final state is the one that an SCF with a closed shell reached, and there are no satellites, widths or intensities. Few atoms lie beside a dilute defect, so a shift doesn't show that its peak could be seen. A small v is a vacancy.", "lab_check": "This method missed its lab check, whose mark was a mean miss of 25%. On 36 shifts of a host's atom with one or two known bonds changed, r²SCAN's mean miss was 0.63 eV, or 56% of the measured shifts' mean size (59% in HSE06 and 52% in PBEsol). Of the 34 that were measured at 0.3 eV or more, it gave 33 the right sign and 1 almost no shift, but it gave the smaller shift of Si–H in silicon the wrong sign. All are lines of O, C, Si, Ge or As, so no metal's line was checked, and none was measured at a lone defect in a bulk crystal. They are of the same bond at a surface, at an interface or in a film, where its strain, screening and charge differ. Our shift was too large in 13 of the 14 where our defect was charged (mostly O–H), and too small in 15 of the 22 where it was neutral. On 6 shifts between two forms of a guest, mostly in heavily doped or implanted samples, r²SCAN's mean miss was 2.55 eV (89%), with every sign right. Most of that miss is from two shifts in SiO₂ between forms of opposite charge, which it made about 2.5 times too large.", "known_error": "In our tests in r²SCAN, a cell about twice as large moved 35 shifts at 16 charged defects by a mean 0.02 eV (1.5% of their mean size) and at most 0.08, and 12 shifts at 6 neutral ones by a mean 0.04 eV (6%) and at most 0.15, at a deep defect in silicon. A cutoff of 600 eV with harder PAW files for the light elements moved 20 shifts by a mean 0.01 eV (0.7%). Like atoms' core levels in the perfect cells differ by up to 0.04 eV, and mostly by under 0.01, so a shift of under 0.1 eV means little. Searching 61 defects again, with three times the random moves, found a lower state at 7 of their 183 stable charges (4%).", "lines": [{"line": "In 3d", "atom": "In1", "which": "the defect's own In", "neighbours_in_r²SCAN": "4 N at 2.10 to 2.11 Å", "Bader_charge_in_r²SCAN_e": 1.53, "against": "the line of In_Ga(0) in the same crystal", "shift_eV": {"r²SCAN": 0.01, "HSE06": 0.01, "PBEsol": 0.01}, "agreement_between_methods": "The three methods agree that it's within 0.1 eV of zero. They span 0.00 eV.", "parts_in_r²SCAN_eV": {"initial_state": 0.02, "screening": -0.01}, "alignment_and_images_included_in_r²SCAN_eV": 0.0, "reference_sites_in_r²SCAN": [{"neighbours": "4 N at 2.10 to 2.11 Å", "Bader_charge_e": 1.55}]}, {"line": "Sc 2p", "atom": "Sc2", "which": "the defect's own Sc", "neighbours_in_r²SCAN": "4 N at 2.05 to 2.07 Å", "Bader_charge_in_r²SCAN_e": 1.87, "against": "the line of Sc_Ga(0) in the same crystal", "shift_eV": {"r²SCAN": -0.06, "HSE06": -0.06, "PBEsol": -0.06}, "agreement_between_methods": "The three methods agree that it's within 0.1 eV of zero. They span 0.00 eV.", "parts_in_r²SCAN_eV": {"initial_state": -0.06, "screening": 0.0}, "alignment_and_images_included_in_r²SCAN_eV": 0.07, "reference_sites_in_r²SCAN": [{"neighbours": "4 N at 2.06 to 2.07 Å", "Bader_charge_e": 1.87}]}, {"line": "N 1s", "atom": "N3", "which": "the N whose bonds the defect changes most, or one of several such, which is on or near a site of its own, 2.1 Å from the nearest part of the defect", "neighbours_in_r²SCAN": "2 Ga at 1.92 Å, 1 Sc at 2.05 Å and 1 In at 2.10 Å", "Bader_charge_in_r²SCAN_e": -1.64, "against": "the line of N in the perfect crystal", "shift_eV": {"r²SCAN": -0.48, "HSE06": -0.47, "PBEsol": -0.47}, "agreement_between_methods": "The three methods agree on the sign. They span 0.01 eV, or 2% of their mean size.", "parts_in_r²SCAN_eV": {"initial_state": -0.46, "screening": -0.02}, "alignment_and_images_included_in_r²SCAN_eV": 0.08, "reference_sites_in_r²SCAN": [{"neighbours": "4 Ga at 1.95 Å", "Bader_charge_e": -1.61}]}], "structure_in_r²SCAN": {"shape": "One In lies on a 4-fold site of Ga, with 4 N at 2.10 to 2.11 Å. One Sc lies on a 4-fold site of Ga, with 4 N at 2.05 to 2.07 Å. Those two atoms are 3.26 Å apart.", "largest_force_eV_per_Å": 0.03, "triplet_above_the_closed_shell_at_this_structure_and_k_point_eV": 3.16, "nearest_and_most_shifted_atoms": {"columns": "atom, x, y and z (Å from the defect's middle), Bader charge (e), and initial-state shift (eV; Ga 2p, In 3d, N 1s and Sc 2p) from its own site in the perfect crystal, or for one of the defect's own atoms from its reference", "rows": ["In1 -0.810 0.466 1.338 +1.53 +0.02", "Sc2 0.810 -0.466 -1.338 +1.87 -0.06", "N3 0.929 -0.536 0.708 -1.64 -0.46", "N4 2.505 0.528 -1.935 -1.67 -0.48", "N5 0.792 -2.431 -1.934 -1.67 -0.47", "N6 -0.917 0.529 -1.902 -1.68 -0.39", "N7 -2.532 -0.531 0.647 -1.60 -0.12", "N8 -0.803 2.457 0.648 -1.60 -0.12", "N9 -0.805 0.462 3.449 -1.60 -0.11", "N10 0.791 -0.455 -4.434 -1.63 +0.16", "Ga11 0.793 -2.335 -3.866 +1.61 +0.01", "Ga12 2.419 0.484 -3.867 +1.61 +0.01", "Ga13 -0.832 0.484 -3.850 +1.60 +0.05", "Ga14 2.396 -3.253 -1.249 +1.61 -0.01", "Ga15 4.020 -0.448 -1.251 +1.61 -0.01", "Ga16 -2.412 -0.468 3.970 +1.62 -0.01"]}, "references": {"In_Ga(0)": "One In lies on a 4-fold site of Ga, with 4 N at 2.10 to 2.11 Å.", "Sc_Ga(0)": "One Sc lies on a 4-fold site of Ga, with 4 N at 2.06 to 2.07 Å."}, "primitive_cell_Å": ["3.1839 0.0000 0.0000", "-1.5920 2.7574 0.0000", "0.0000 0.0000 5.1846"], "supercell_matrix": [[3, -1, 1], [-2, -3, 2], [1, -2, -2]], "nearest_image_Å": 12.6}, "run_times": ["r²SCAN relaxation in VASP, with core levels and a triplet's single point, 3 runs (156 atoms): 599 to 978 s each on 16 vCPUs (AMD EPYC).", "r²SCAN relaxation of the perfect cell in VASP, with core levels (156 atoms): 701 s on 16 vCPUs (AMD EPYC).", "r²SCAN single point in VASP, and its Bader charges in critic2, 4 runs (156 atoms): 422 to 789 s each on 16 vCPUs (AMD EPYC).", "r²SCAN single points without a core hole and with each, in VASP, from a semilocal warm-up, 4 runs (156 atoms): 970 to 3,365 s each on 16 vCPUs (AMD EPYC, Intel Xeon).", "HSE06 single point without a core hole, in VASP, from a semilocal warm-up, 4 runs (156 atoms): 2,314 to 3,052 s each on 16 vCPUs (AMD EPYC).", "HSE06 single point with a core hole, in VASP, from a semilocal warm-up, 6 runs (156 atoms): 1,786 to 4,838 s each on 16 vCPUs (AMD EPYC, Intel Xeon).", "PBEsol single points without a core hole and with each, in VASP, from a semilocal warm-up, 4 runs (156 atoms): 486 to 1,872 s each on 16 vCPUs (AMD EPYC, Intel Xeon).", "PBEsol single point without a core hole, in VASP, from a semilocal warm-up (156 atoms): 181 s on 16 vCPUs (Intel Xeon)."]}